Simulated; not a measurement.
{"series": "Capture at the (0/-1) level of S on an anion's site, in several hosts", "what_changes": "the host", "about": "These values are gathered from the members' own records, and the series may have further members that aren't given here. A pair of members is compared in the methods that have both. The methods disagree on it if two put it in opposite orders, each by more than any stated margin, and it's otherwise too close to tell if one is within that margin. Signs are counted likewise. A percentage is null where the mean size is within the margin. Agreement between methods doesn't show that they're right.", "quantities": [{"quantity": "the level above the valence band, in eV", "methods_and_checks": ["DFT, in supercells of 120 to 224 sites, with the screened hybrid HSE06, r²SCAN with 1/ε∞ of exact exchange (DD-r²SCAN), the middle-range hybrid HISS and plain r²SCAN. Each has its own band edges and its own curves, along the line between the two charges' minima. A small v is a vacancy. HSE06's levels passed their lab check, missing 55 measured ones, mostly in Si, Ge and GaN, by 0.13 eV on average (10% of the gap), while HISS's and r²SCAN's failed it. HSE06's differences within a host missed by 0.14 eV, nearly their own mean size, its only three in oxides were about 0.4 eV too shallow, and no gate oxide or silicon nitride was checked."], "members": [{"member": "S_O in monoclinic ZrO₂", "note": "It lies on site 2 of O's 2 kinds (3 Zr at a mean 2.09 Å in the crystal).", "HSE06": 5.11, "DD-r²SCAN": 5.54, "HISS": 5.84}, {"member": "S_O in Hf₀.₅Zr₀.₅O₂ in hafnia's polar orthorhombic form, with Hf and Zr in alternate (001) planes", "note": "It lies on site 1 of O's 4 kinds (1 Hf and 2 Zr at a mean 2.11 Å in the crystal). Its own record has further notes.", "HSE06": 5.29, "DD-r²SCAN": 5.71, "HISS": 6.03, "r²SCAN": 4.42}, {"member": "S_O in monoclinic HfO₂", "note": "It lies on site 2 of O's 2 kinds (3 Hf at a mean 2.08 Å in the crystal). It's outside the gap in r²SCAN.", "HSE06": 5.59, "DD-r²SCAN": 6.1, "HISS": 6.35, "r²SCAN": 4.7}, {"member": "S_N in β-Si₃N₄", "note": "It lies on site 1 of N's 2 kinds (3 Si at a mean 1.73 Å in the crystal). 0 is never the stable charge.", "HSE06": 3.65, "DD-r²SCAN": 4.4, "HISS": 4.36, "r²SCAN": 3.1}], "agreement": {"margin": 0.03, "all methods": {"on_each_member's_sign": {"agree": 4, "disagree": 0}, "on_each_pair's_order": {"agree": 6, "disagree": 0}}, "DD-r²SCAN against HSE06": {"on_each_member's_sign": {"agree": 4, "disagree": 0}, "on_each_pair's_order": {"agree": 6, "disagree": 0}, "mean_difference": 0.527, "mean_absolute_difference_as_percent_of_the_mean_size": 10.7, "mean_absolute_difference_in_changes_between_members_as_percent_of_their_mean_size": 17.8}, "HISS against HSE06": {"on_each_member's_sign": {"agree": 4, "disagree": 0}, "on_each_pair's_order": {"agree": 6, "disagree": 0}, "mean_difference": 0.735, "mean_absolute_difference_as_percent_of_the_mean_size": 15.0, "mean_absolute_difference_in_changes_between_members_as_percent_of_their_mean_size": 2.7}, "r²SCAN against HSE06": {"on_each_member's_sign": {"agree": 3, "disagree": 0}, "on_each_pair's_order": {"agree": 3, "disagree": 0}, "mean_difference": -0.77, "mean_absolute_difference_as_percent_of_the_mean_size": 15.9, "mean_absolute_difference_in_changes_between_members_as_percent_of_their_mean_size": 17.5}}}, {"quantity": "the mean of the two charges' relaxation energies, in eV", "methods_and_checks": ["DFT, in supercells of 120 to 224 sites, with the screened hybrid HSE06, r²SCAN with 1/ε∞ of exact exchange (DD-r²SCAN), the middle-range hybrid HISS and plain r²SCAN. Each has its own band edges and its own curves, along the line between the two charges' minima. A small v is a vacancy. These missed their lab check: 20 in HSE06, mostly in GaN, were too large by 0.17 eV on average (53% of their mean), as an offset and not a factor, though changes within a host were good to 28%."], "members": [{"member": "S_O in monoclinic ZrO₂", "note": "It lies on site 2 of O's 2 kinds (3 Zr at a mean 2.09 Å in the crystal). HSE06's, DD-r²SCAN's and HISS's rest on an extended curve.", "HSE06": 0.72, "DD-r²SCAN": 0.79, "HISS": 0.8}, {"member": "S_O in Hf₀.₅Zr₀.₅O₂ in hafnia's polar orthorhombic form, with Hf and Zr in alternate (001) planes", "note": "It lies on site 1 of O's 4 kinds (1 Hf and 2 Zr at a mean 2.11 Å in the crystal). Its own record has further notes. HSE06's, DD-r²SCAN's, HISS's and r²SCAN's rest on an extended curve.", "HSE06": 0.74, "DD-r²SCAN": 0.79, "HISS": 0.81}, {"member": "S_O in monoclinic HfO₂", "note": "It lies on site 2 of O's 2 kinds (3 Hf at a mean 2.08 Å in the crystal). HSE06's, DD-r²SCAN's, HISS's and r²SCAN's rest on an extended curve.", "HSE06": 0.76, "DD-r²SCAN": 0.88, "HISS": 0.9}, {"member": "S_N in β-Si₃N₄", "note": "It lies on site 1 of N's 2 kinds (3 Si at a mean 1.73 Å in the crystal). 0 is never the stable charge.", "HSE06": 1.33, "DD-r²SCAN": 1.37, "HISS": 1.42, "r²SCAN": 1.27}]}, {"quantity": "the classical barrier to capturing an electron, in eV, where the level is in the gap and the curves give one under 2.5", "methods_and_checks": ["DFT, in supercells of 120 to 224 sites, with the screened hybrid HSE06, r²SCAN with 1/ε∞ of exact exchange (DD-r²SCAN), the middle-range hybrid HISS and plain r²SCAN. Each has its own band edges and its own curves, along the line between the two charges' minima. A small v is a vacancy. These missed their lab check: half of 16 in HSE06 were 0.12 to 2.3 eV where the measured activation energy is under 0.09, so a high one doesn't show that the real capture is slow."], "members": [{"member": "S_O in monoclinic ZrO₂", "note": "It lies on site 2 of O's 2 kinds (3 Zr at a mean 2.09 Å in the crystal). HSE06's, DD-r²SCAN's and HISS's rest on an extended curve.", "HSE06": 0.08, "DD-r²SCAN": 0.02, "HISS": 0.07}, {"member": "S_O in Hf₀.₅Zr₀.₅O₂ in hafnia's polar orthorhombic form, with Hf and Zr in alternate (001) planes", "note": "It lies on site 1 of O's 4 kinds (1 Hf and 2 Zr at a mean 2.11 Å in the crystal). Its own record has further notes. HSE06's, DD-r²SCAN's, HISS's and r²SCAN's rest on an extended curve.", "HSE06": 0.04, "DD-r²SCAN": 0.0, "HISS": 0.03}, {"member": "S_O in monoclinic HfO₂", "note": "It lies on site 2 of O's 2 kinds (3 Hf at a mean 2.08 Å in the crystal). HSE06's, DD-r²SCAN's and HISS's rest on an extended curve.", "DD-r²SCAN": 0.03}, {"member": "S_N in β-Si₃N₄", "note": "It lies on site 1 of N's 2 kinds (3 Si at a mean 1.73 Å in the crystal). 0 is never the stable charge.", "r²SCAN": 0.07}]}]}